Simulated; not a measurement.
{"formula": "Hg0.371Zn0.629Se", "space_group": "F-43m", "property": "random alloy", "of": {"alloy": "Hg1-xZnxSe", "x": 0.629}, "method": {"name": "r²SCAN+rVV10 on a special quasirandom cell of 70 atoms, at 0 K and without the entropy of mixing; the gap is HSE06's without spin–orbit coupling, self-consistent on one k-point, plus what a dense mesh adds in the end members, and with degenerate band edges averaged", "program": "The DFT code, and icet 4.0 for the arrangement", "known_error": "In our tests on 14 alloys of tetrahedral semiconductors, the gap (with spin–orbit coupling, where that was calculated) was on average 0.2 eV narrower than the measured one (mostly at low temperature); outside the nitrides the bowing was on average 0.1 eV off, and usually too small; and six alloys' interaction parameters lay on average 0.03 eV from those fitted to phase diagrams, usually above."}, "notes": ["HgSe's gap counts as negative, since its bands are inverted.", "The distances are means over each shared site's 4 nearest atoms.", "The formation energy is relative to hcp Zn, solid Hg and trigonal Se."], "structure": {"cell": {"a": 5.819}, "sites": [[{"Hg": 0.371, "Zn": 0.629}, "4a", 0, 0, 0], ["Se", "4c", 0.25, 0.25, 0.25]], "relaxed_in": "r²SCAN+rVV10", "starting_structure": "one between the relaxed HgSe and ZnSe, both begun in the structure of HgSe, which is a measured one from the Crystallography Open Database"}, "values": {"band_gap_eV": 1.29, "band_gap_with_spin_orbit_eV": 1.19, "gap_type": "direct", "valence_top_at": "Γ", "conduction_bottom_at": "Γ", "bowing_at_this_x_eV": 0.8, "end_members_gaps_in_this_structure_eV": {"HgSe": -0.22, "ZnSe": 2.48}, "mixing_energy_meV_per_atom": 12.5, "interaction_parameter_eV_per_shared_site": 0.107, "formation_energy_eV_per_atom": -0.593, "density_g_per_cm3": 6.56, "volume_Å3_per_atom": 24.63, "volume_above_vegards_law_percent": -0.4, "mean_nearest_neighbour_distances_Å": {"Hg–Se": 2.64, "Zn–Se": 2.45}}, "ground_state": {"method": "r²SCAN+rVV10", "program": "dft", "energy_above_hull_meV_per_atom": 22}, "notes_on_the_results": {"notes": ["The gap with spin–orbit coupling is HSE06's, less the 0.10 eV that the coupling takes from r²SCAN+rVV10's gap in this cell.", "Among measured and predicted phases the hull is of ZnSe (F-43m) and HgSe (P3_221), and lies 9 meV per atom below the end members in this structure, from which the mixing energy is taken.", "The structure is the supercell's average, in HgSe's symmetry, and the atoms lie up to 0.29 Å from its sites. A learned potential took the relaxation's first steps, and DFT finished it.", "The HgSe on the hull lies 24 meV per atom below its usual form, which is in space group F-43m (COD 9000047)."]}, "run_times": {"this_property": ["The learned potential PET-MAD, first guess at the structure, which DFT may not use, 2 runs (2 atoms): 10 to 12 s each on 4 vCPUs.", "r²SCAN+rVV10 single point, 4 runs (2 atoms): from 5 s (6×6×6 k-mesh, spin-polarised) to 7 s (1,024 k-points, spin-polarised, light settings) on 4 vCPUs (AMD EPYC), summing to 22 s.", "r²SCAN+rVV10 relaxation, 2 runs (2 atoms): 11 s (12×12×12 k-mesh, 5 steps) and 12 s (15×15×15 k-mesh, 3 steps) on 4 vCPUs (AMD EPYC).", "r²SCAN+rVV10 single point with band energies, 3 runs (2 atoms, 9×9×9 k-mesh): from 5 s (bands at 2 k-points) to 9 s (bands at 413 k-points) on 4 vCPUs (AMD EPYC), summing to 21 s.", "r²SCAN+rVV10 single point with density of states (2 atoms, 13×13×13 k-mesh): 7 s on 4 vCPUs (AMD EPYC).", "r²SCAN+rVV10+SOC single point with density of states (2 atoms, 13×13×13 k-mesh): 27 s on 4 vCPUs (AMD EPYC).", "r²SCAN+rVV10+SOC single point with band energies (2 atoms, 13×13×13 k-mesh, bands at 7 k-points): 14 s on 4 vCPUs (AMD EPYC).", "r²SCAN+rVV10 single point, 4 runs (2 atoms): from 7 s (6×6×6 k-mesh, spin-polarised) to 13 s (280 k-points) on 4 vCPUs (Intel Xeon), summing to 36 s.", "r²SCAN+rVV10 relaxation (2 atoms, 6×6×6 k-mesh, 5 steps): 8 s on 4 vCPUs (Intel Xeon).", "r²SCAN+rVV10 relaxation (70 atoms, 2×2×2 k-mesh, 4 steps): 1.9 min on 16 vCPUs (Intel Xeon).", "r²SCAN+rVV10 single point with band energies, 4 runs (2 atoms): from 3 s (6×6×6 k-mesh, bands at 68 k-points) to 4 s (6×6×6 k-mesh, bands at 2 k-points) on 4 vCPUs, summing to 13 s.", "r²SCAN+rVV10 single point with band energies (70 atoms, 1 k-point, bands at 1 k-point): 30 s on 16 vCPUs (Intel Xeon).", "The learned potential PET-MAD, relaxations of the shaken end members, with the choice of their supercell (70 atoms): 52 s on 4 vCPUs (AMD EPYC).", "HSE06 single point with band energies, 4 runs (2 atoms, bands at 1 k-point): from 5 s to 10 s (both of those: 6×6×6 k-mesh) on 16 vCPUs (Intel Xeon), summing to 27 s.", "icet and the learned potential PET-MAD, search for a special quasirandom structure, and its relaxation to start DFT from (70 atoms): 41 s on 4 vCPUs (AMD EPYC).", "r²SCAN+rVV10+SOC single point with band energies, 2 runs (2 atoms, 35 k-points, bands at 1 k-point): 4 to 10 s each on 4 vCPUs.", "r²SCAN+rVV10+SOC single point with band energies (70 atoms, 1 k-point, bands at 1 k-point): 80 s on 16 vCPUs (Intel Xeon).", "HSE06 single point with unfolded bands (70 atoms, 1 k-point, bands at 1 k-point): 21 min on 16 vCPUs (Intel Xeon).", "Together these used 7.0 vCPU-hours.", "Of these, the runs added for a random alloy's supercell (methods run: a learned potential, r²SCAN+rVV10, HSE06, r²SCAN+rVV10+SOC) used 6.9 vCPU-hours.", "A calculation may also rest on runs that weren't added for it.", "Its runs, timed or not, include those on its pure end members."]}}